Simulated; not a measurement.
{"formula": "BiIn2Te3", "space_group": "Immm", "property": "relaxed structure and formation energy", "method": {"name": "r²SCAN+rVV10", "program": "our DFT code", "known_error": "On compounds with a large volume per atom in our tests, it missed measured formation enthalpies by 0.06 eV per atom and volumes by 1.7% on average. Its competing phases and elements may have used one too. Put on one zero, their energies agreed within 0.13 meV per atom in nine of ten, but about one magnetic run in fifty ended in another state."}, "notes": ["A learned potential took the relaxation's first steps, and DFT finished it. No distortion of lower symmetry was looked for, except any that an order of spins or orbitals brings, so the crystal may be unstable against one.", "The hull is built from a list of measured and predicted phases of these elements, in the same method. Most of those were relaxed by a learned potential and then loosely by DFT, which in a few left the potential's cell as it was.", "Without spin–orbit coupling, which lowers free atoms of Tl, Pb, Bi and Po, the cohesive energy is too high.", "The states at the Fermi level are averaged over about 0.1 eV.", "A label such as Te1 counts that element's sites, in the structure's order.", "The formation energy is relative to rhombohedral Bi, fcc In and trigonal Te.", "Our list of phases has no other structure of this formula, so none was compared."], "values": {"formation_energy_eV_per_atom": -0.31, "energy_above_hull_meV_per_atom": 59, "cohesive_energy_eV_per_atom": 2.87, "band_gap_eV": 0.0, "states_at_fermi_level_per_eV_per_atom": 0.46, "unenhanced_sommerfeld_coefficient_mJ_per_K2_per_mol_of_atoms": 1.09, "density_g_per_cm3": 7.23, "volume_Å3_per_atom": 31.44, "magnetic_order": "none", "formation_energy_with_spin_orbit_eV_per_atom": -0.299, "band_gap_with_spin_orbit_eV": 0.0, "states_at_fermi_level_with_spin_orbit_per_eV_per_atom": 0.47, "dimensions_of_bonding": 3, "is_polar": false, "nearest_neighbours_Å": {"In–Te": 3.14, "Bi–Te": 3.16}, "neighbours": {"Bi": "6 Te at 3.16 Å [BiTe₆ octahedron]", "In": "6 Te (2 at 3.14, 2 at 3.16 and 2 at 3.17 Å) [InTe₆ octahedron]", "Te1": "4 In at 3.14 Å and 2 Bi at 3.16 Å", "Te2": "4 In (2 at 3.16 and 2 at 3.17 Å) and 2 Bi at 3.16 Å"}, "lowest_mixture_of_other_formulas": [{"formula": "InTe", "space_group": "R3m", "share_of_atoms": 0.556, "formation_energy_eV_per_atom": -0.439, "structure_is_by_analogy": true}, {"formula": "Bi2Te3", "space_group": "R-3m", "share_of_atoms": 0.278, "formation_energy_eV_per_atom": -0.268, "structure_is_from": "the Materials Project"}, {"formula": "BiInTe", "space_group": "Pnma", "share_of_atoms": 0.167, "formation_energy_eV_per_atom": -0.305, "structure_is_from": "OQMD"}], "energy_above_that_mixture_meV_per_atom": 59}, "structure": {"cell": {"a": 4.424, "b": 6.311, "c": 13.515}, "sites": [["Bi", "2a", 0, 0, 0], ["In", "4i", 0, 0, 0.3348], ["Te", "2d", 0.5, 0, 0.5], ["Te", "4j", 0.5, 0, 0.1669]], "relaxed_in": "r²SCAN+rVV10", "before_relaxation": {"source": "a calculated one from the Alexandria database", "space_group": "Immm", "cell": {"a": 4.48, "b": 6.443, "c": 13.68}, "sites": [["Bi", "2a", 0, 0, 0], ["In", "4i", 0, 0, 0.3341], ["Te", "2d", 0.5, 0, 0.5], ["Te", "4j", 0.5, 0, 0.1645]]}}, "notes_on_the_results": {"notes": ["The values with spin–orbit coupling rest on a further run, with no atom moved. All the others leave it out. In our tests on six compounds, our DFT code and VASP differed by 0.01 eV per atom on average in the coupling's effect on the formation energy. The coupling's change in the states at the Fermi level is only rough, above all near a band's edge, since its tetrahedra aren't corrected for the bands' curvature.", "No moments survive from a start with parallel spins."]}, "run_times": {"relaxation_and_ground_state": ["The learned potential PET-MAD, first guess at the structure, which DFT may not use (6 atoms): 13 s on 4 vCPUs (AMD EPYC).", "Our DFT code, r²SCAN+rVV10 single point, 4 runs (6 atoms): from 10 s (48 k-points, spin-polarised) to 18 s (480 k-points) on 4 vCPUs (Intel Xeon), summing to 48 s.", "Our DFT code, r²SCAN+rVV10 relaxation, 2 runs (6 atoms): 21 s (192 k-points, 6 steps) and 30 s (480 k-points, 5 steps) on 4 vCPUs (Intel Xeon 6975P-C).", "Our DFT code, r²SCAN+rVV10 single point with band energies (6 atoms, 243 k-points, bands at 220 k-points): 21 s on 4 vCPUs (Intel Xeon 6975P-C).", "Our DFT code, r²SCAN+rVV10 single point with density of states (6 atoms, 135 k-points, 1,080-point k-mesh for the density of states): 11 s on 4 vCPUs (AMD EPYC 9R45).", "Our DFT code, r²SCAN+rVV10+SOC single point with density of states (6 atoms, 135 k-points, 1,080-point k-mesh for the density of states): 3 s on one H100 GPU.", "Together these used 9.6 vCPU-minutes and 3 s of an H100."]}}